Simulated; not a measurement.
{"formula": "V5PdPt4", "space_group": "P4/mmm", "property": "orbital make-up of the electronic states", "method": {"name": "r²SCAN, with Löwdin's projections of the states", "program": "our DFT code", "known_error": "In our tests on 61 crystals, our DFT code and VASP agreed within 0.05 eV on a centre and 1 point on a share nine times in ten, but another choice of orbitals often changes a share by 10 to 60% of itself, and typically moves a centre by 0.1 eV, or by 0.3 for an early metal's d and 0.7 for a metal's p."}, "notes": ["Our DFT code projects the states on free atoms' orbitals, made orthogonal by Löwdin's method, and our own script averages over energy, so counts and shares are approximate.", "A shell's centre is the mean energy of the middle 80% of its filled states, over all its element's atoms, and its marks are the means around their 10% and 90% points. Its count includes its share of the bonds, so a formally empty shell has one too.", "Energies are from the Fermi level, and states are counted down to −12 eV, or −17 for V 3d. A shell may have gaps between its marks, so its centre is a mean and needn't be a level. Weight in a distant band can pull a mark far out, and the centre too.", "Densities of states are of both spins, and are converged to about 5%, except beside narrow peaks and in dips. Those at the Fermi level are averaged over about 0.1 eV, so beside a steep edge they take in its tail.", "The rest of the states lies in shells that aren't named, such as most elements' outer s, or in no orbital, as between the atoms. Most metals' empty p shells aren't projected on, so their neighbours' counts and shares take in part of that weight.", "These states are calculated without spin–orbit coupling, which would split Pt 5d.", "The remaining notes are on the crystal's structure and ground state.", "r²SCAN can give a metal moments that are too large, or that the real one lacks, and can choose the wrong order."], "structure": {"cell": {"a": 2.706, "c": 19.398}, "sites": [["V", "1a", 0, 0, 0], ["V", "2g", 0, 0, 0.1998], ["V", "2g", 0, 0, 0.3996], ["Pd", "1d", 0.5, 0.5, 0.5], ["Pt", "2h", 0.5, 0.5, 0.0999], ["Pt", "2h", 0.5, 0.5, 0.2999]], "relaxed_in": "r²SCAN", "starting_structure": "a calculated one from the Alexandria database"}, "values": {"filled_shells": {"V 3d": {"electrons_per_atom": 3.9, "centre_eV": -1.84, "lower_mark_eV": -5.2, "upper_mark_eV": -0.4}, "Pd 4d": {"electrons_per_atom": 9.2, "centre_eV": -3.86, "lower_mark_eV": -5.3, "upper_mark_eV": -2.0}, "Pt 5d": {"electrons_per_atom": 8.8, "centre_eV": -4.4, "lower_mark_eV": -6.2, "upper_mark_eV": -2.1}}, "states_at_the_fermi_level_per_eV_per_atom": 0.74, "mean_states_per_eV_per_atom_in_ranges_from_the_fermi_level": {"−1.5 to 0 eV": 1.02, "−0.3 to 0 eV": 0.65, "0 to 0.3 eV": 1.06, "0 to 1.5 eV": 0.87}, "shares_at_the_fermi_level_percent": {"V 3d": 76, "Pt 5d": 13, "Pd 4d": 4, "the rest": 7}, "states_at_the_fermi_level_per_eV_per_atom_of_its_element": {"V 3d": 1.13, "Pd 4d": 0.31, "Pt 5d": 0.24}}, "ground_state": {"method": "r²SCAN", "program": "our DFT code", "energy_above_hull_meV_per_atom": 52, "magnetic_order": "antiferromagnetic"}, "notes_on_the_results": {"notes": ["Within 1.5 eV of the Fermi level the density of states, per eV and atom and averaged over about 0.1 eV, is highest (1.65) at the upper end of that range. Within 1.5 eV of the Fermi level it is lowest (0.57) at +1.15 eV."]}, "run_times": {"this_property": ["Our DFT code, r²SCAN single point with density of states (20 atoms, 243 k-points, 1,156-point k-mesh for the density of states, spin-polarised): 56 s on 16 vCPUs (AMD EPYC)."]}}